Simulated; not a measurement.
{"formula": "CdGeAs2", "space_group": "I-42d", "property": "a calculation that gave no result", "of": "the gap in a hybrid that is tuned to an exact condition in this crystal", "method": {"name": "an optimally tuned hybrid, starting from the crystal as relaxed in r²SCAN+rVV10", "program": "our DFT code", "in_general": "It is a PBE-based variant of Wing et al.'s hybrid (arXiv:2012.03278). Exact exchange has a share 1/ε∞ at long range. At short range it is tuned until removing an electron from a valence Wannier function costs its level's depth. Elements beyond Ni bring spin–orbit coupling. On 16 simple solids' measured cells, ours missed measured gaps by 0.13 eV on average, 0.4 at worst, allowing for omitted zero-point motion. Quantum ESPRESSO's patched development version 8.0dev_s227 gives the energies, Wannier90 the function, pydefect the images' term and our DFT code the bands. Our own scripts find the share and the function's level and spread, and take spin–orbit coupling and off-mesh edges from a simpler hybrid."}, "notes": ["Its times may leave out other runs that it had begun."], "structure": {"cell": {"a": 5.956, "c": 11.243}, "sites": [["Cd", "4a", 0, 0, 0], ["Ge", "4b", 0, 0, 0.5], ["As", "8d", 0.2784, 0.25, 0.125]], "relaxed_in": "r²SCAN+rVV10", "starting_structure": "a calculated one from the Materials Project"}, "notes_on_the_results": {"notes": ["The permittivity in r²SCAN didn't converge, so there is no share of exact exchange to take from it. Its last run gave 14.6 on average, which can't be trusted."]}, "run_times": {"this_calculation": ["Our DFT code, r²SCAN DFPT permittivity and Born charges with their ground state (8 atoms, 200 k-points, 800-point k-mesh for the field's response in a reduced basis): 3.2 min on 16 vCPUs (AMD EPYC).", "Our DFT code, r²SCAN DFPT permittivity and Born charges with their ground state (8 atoms, 800 k-points, 1,920-point k-mesh for the field's response in a reduced basis): 15 min on 32 vCPUs (Intel Xeon).", "Together these used 8.6 vCPU-hours."]}}